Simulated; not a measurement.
{"formula": "Mn3Ge", "space_group": "Pm-3n", "property": "relaxed structure and formation energy", "method": {"name": "r²SCAN", "program": "dft", "known_error": "On magnetic metals in our tests, it missed measured formation enthalpies by 0.08 eV per atom and volumes by 2% on average. Its competing phases and elements may have used any of our builds. Put on one zero, their energies agreed within 0.13 meV per atom in nine of ten, but about one magnetic run in fifty ended in another state."}, "notes": ["A learned potential took the relaxation's first steps, and DFT finished it. No distortion of lower symmetry was looked for, except any that an order of spins or orbitals brings, so the crystal may be unstable against one.", "The hull is built from a list of measured and predicted phases of these elements, in the same method. Most of those were relaxed by a learned potential and then loosely by DFT, which in a few left the potential's cell as it was.", "In our tests the cohesive energies of 22 transition metals missed by 0.4 eV per atom on average, and a compound carries its elements' errors in proportion.", "The states at the Fermi level are averaged over about 0.1 eV.", "The formation energy is relative to antiferromagnetic δ-Mn (lower in r²SCAN than its usual form) and diamond Ge.", "A non-collinear magnetic order, of which none was calculated, may be lower.", "r²SCAN can give a metal moments that are too large, or that the real one lacks, and can choose the wrong order.", "r²SCAN's large moments on Mn made several metals' volumes over 5% too large in our tests."], "caution": "Some of these results are doubtful; see the notes after them.", "structure": {"cell": {"a": 4.821}, "sites": [["Mn", "6c", 0.25, 0, 0.5], ["Ge", "2a", 0, 0, 0]], "relaxed_in": "r²SCAN", "before_relaxation": {"source": "a calculated one from the Alexandria database", "space_group": "Pm-3n", "cell": {"a": 4.571}, "sites": [["Mn", "6c", 0.25, 0, 0.5], ["Ge", "2a", 0, 0, 0]]}}, "values": {"formation_energy_eV_per_atom": -0.079, "energy_above_hull_meV_per_atom": 74, "cohesive_energy_eV_per_atom": 3.47, "band_gap_eV": 0.0, "states_at_fermi_level_per_eV_per_atom": 0.57, "unenhanced_sommerfeld_coefficient_mJ_per_K2_per_mol_of_atoms": 1.35, "density_g_per_cm3": 7.04, "volume_Å3_per_atom": 14.01, "magnetic_order": "antiferromagnetic", "kind_of_order_is_decided_in_this_method": false, "net_moment_μB_per_formula_unit": 0.0, "dimensions_of_bonding": 3, "is_polar": false, "nearest_neighbours_Å": {"Mn–Mn": 2.41, "Mn–Ge": 2.7}, "neighbours": {"Mn": "10 Mn (2 at 2.41 and 8 at 2.95 Å) and 4 Ge at 2.70 Å", "Ge": "12 Mn at 2.70 Å [icosahedron]"}, "lowest_mixture_of_other_formulas": [{"formula": "Mn5Ge2", "space_group": "Ibam", "share_of_atoms": 0.583, "formation_energy_eV_per_atom": -0.169, "structure_is_from": "the Materials Project"}, {"formula": "Mn4Ge", "space_group": "I4/m", "share_of_atoms": 0.417, "formation_energy_eV_per_atom": -0.132, "structure_is_from": "our own calculations"}], "energy_above_that_mixture_meV_per_atom": 74}, "measured": ["Measured on Mn3Ge (phase not stated): Sommerfeld coefficient 5.62 mJ/(K²·mol of atoms) (single crystal, fit over 2-15 K, low-temperature specific heat).", "Measured on Mn3Ge (phase not stated): band gap 0 eV (a metal, no gap).", "Measured on Mn3Ge (D0_22, I4/mmm): saturation moment per atom 0.23 μB (298 K, composition Mn3.4Ge)."], "notes_on_the_results": {"notes": ["Another structure of this formula, one from our own calculations in space group I4/mmm, lies 68 meV per atom below the crystal. That structure has a formation energy of −0.146 eV per atom and 13.8 Å³ per atom, and is listed with 4 atoms in its primitive cell. On its own mesh of k-points, that structure's gap is zero in r²SCAN.", "Another structure of this formula, one from the Materials Project in space group Pm-3m, lies 53 meV per atom below the crystal.", "The magnetic order is undecided, since the lowest states are too close to rank with confidence.", "In its magnetic order, a distortion strains the crystal by up to 1.8% and shifts atoms by up to 0.05 Å, which is averaged out in the structure that is given."]}, "run_times": {"relaxation_and_ground_state": ["The learned potential PET-OMat, first guess at the structure, which DFT may not use (8 atoms): 10 s on 4 vCPUs (AMD EPYC).", "r²SCAN single point, 23 runs: from 6 s (8 atoms, 500 k-points, light settings) to 28 s (16 atoms, 250 k-points, spin-polarised, light settings) on 4 vCPUs (AMD EPYC), summing to 6.2 min.", "r²SCAN single point, 12 runs (16 atoms, spin-polarised): from 7 s to 23 s (both of those: 6×6×6 k-mesh, light settings) on 16 vCPUs (AMD EPYC), summing to 2.4 min.", "r²SCAN relaxation (8 atoms, 500 k-points, spin-polarised, 6 steps): 17 s on 4 vCPUs (AMD EPYC).", "r²SCAN relaxation, 6 runs (spin-polarised): from 13 s (8 atoms, 864 k-points, 7 steps) to 27 s (16 atoms, 6×6×6 k-mesh, 10 steps) on 16 vCPUs (AMD EPYC), summing to 2.0 min.", "r²SCAN single point with band energies (16 atoms, 432 k-points, bands at 172 k-points, spin-polarised): 49 s on 16 vCPUs (AMD EPYC).", "Together these used 1.8 vCPU-hours."]}}